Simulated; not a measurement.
{"formula": "Ba2AgNpS5", "space_group": "Cmc2_1", "property": "a calculation that gave no result", "of": {"calculation": "an absorption spectrum", "settings": {"gap": "HSE06", "wavelength": 589, "thickness": 500}}, "method": {"name": "an absorption spectrum, for the crystal as relaxed in r²SCAN+rVV10", "program": "dft"}, "notes": ["The remaining notes are on the crystal's structure and ground state.", "A partly filled 5f shell has several states in r²SCAN, and a calculation can end in one that is up to 0.1 eV per atom above the lowest, with another gap and another ranking of the magnetic orders.", "The ground state's moments on neptunium are the spins alone, without the orbital moments that spin–orbit coupling brings. The real moments on neptunium, and their order, may be quite different, or they may vanish.", "With moments on an open 5f shell, the gap in r²SCAN+rVV10 was typically one to two thirds of HSE06's in our tests, both without spin–orbit coupling, which may narrow them.", "With spin–orbit coupling a gap in r²SCAN+rVV10 is usually too narrow, so it needn't be nearer the real one than the gap without.", "r²SCAN+rVV10 can choose the wrong magnetic order, or give one to a crystal that really has none."], "structure": {"cell": {"a": 4.147, "b": 17.751, "c": 12.733}, "sites": [["Ag", "4a", 0, 0.0576, 0], ["Ba", "4a", 0, 0.3774, 0.1237], ["Ba", "4a", 0, 0.3892, 0.7465], ["Np", "4a", 0, 0.2973, 0.4221], ["S", "4a", 0, 0.0034, 0.6725], ["S", "4a", 0, 0.1534, 0.4329], ["S", "4a", 0, 0.1988, 0.0624], ["S", "4a", 0, 0.2105, 0.7857], ["S", "4a", 0, 0.4373, 0.3895]], "relaxed_in": "r²SCAN+rVV10", "starting_structure": "a calculated one from the Alexandria database"}, "ground_state": {"method": "r²SCAN+rVV10", "program": "dft", "energy_above_hull_meV_per_atom": 64, "magnetic_order": "antiferromagnetic"}, "notes_on_the_results": {"notes": ["The electrons settled in another state when the spectrum was calculated."]}, "run_times": {"this_calculation": ["r²SCAN+rVV10 single point with independent-particle optics (18 atoms, 180 k-points, 1 k-point for the optics, 72 empty bands, spin-polarised): 11 min on 16 vCPUs (Intel Xeon)."]}}